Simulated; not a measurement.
{"film": "amorphous In–Sc oxide (In:Sc = 5:1)", "atoms_in_a_cell": {"In": 50, "Sc": 10, "O": 90}, "method": "Plane-wave PAW calculations in our DFT code, on periodic amorphous cells of 52 to 72 metal atoms, which a learned potential quenched and r²SCAN relaxed. The other methods are single points there, and the nuclei are at rest. DD-PBE0 has 1/ε∞ of exact exchange, and HISS is a double range-separated hybrid. DD-RSH-CAM has Thomas and Fermi's range here, counting any filled outer d shells, which isn't fitted to ε(q) as the published method's is. In the gaps that share is 0.246 and that range 1.26 Å⁻¹, while for ε∞ DD-PBE0's share is 1.11 over r²SCAN's ε∞ of the cell. The structures are from the one k-point (¼, ¼, ¼), and the levels and masses from a 2×2×2 mesh that includes Γ. Permittivities are by perturbation theory, with the field on a shifted 2×2×2 mesh in r²SCAN, and at that one k-point in DD-PBE0, which lowered a hybrid's ε∞ by 1% in a cell of InGaZnO₄. The middle of the smooth cutoff is at 540 eV, or 510 in the hybrids and 570 in TASK, and the ageing's trials were at 330.", "film's_making": "The film is modelled by 6 cubic and periodic cells of 150 atoms, with no surface and no hydrogen of their own. They're fully oxidised (In at +3, Sc at +3), so no cation dopes them, and they have no carriers. A learned potential cooled each from a melt, at 30 K/ps from 1,900 to 700 K, at no pressure. Its cations began mixed at random, and cells so small can't show whether they would separate. 2 more of this film's cells were dropped for beginning to crystallise. r²SCAN relaxed the cells to zero pressure, though a cube keeps a shear stress, mostly of 1 to 2 GPa, and aged them: it put a vacancy (neutral, and +2) or a proton at each O, or a hydride beside each metal atom, relaxed, undid that and relaxed again, and kept forms that were over 0.04 eV lower with no O–O or metal–metal bond. A wider search can still find lower ones. A sputtered or ALD film isn't made so, and its structure may differ.", "definitions": "The gap is from the highest filled level to the lowest empty one. The former is a localised tail state, so it isn't a Tauc gap. An edge's zero is the electrostatic potential within 0.5 Å of the O nuclei, less the free atom's, as a mean. It depends on the PAW datasets, so only changes between films in one method mean anything. Those aren't band offsets, since the zero moves with O's neighbours, as a core level does. The mass is the mean of three at the conduction band's minimum, with no carriers. The ions' part is harmonic and at fixed strain, and one soft mode can raise it greatly, so a film's is its cells' median. A metal atom is bonded to each O within 2.65 Å for In and 2.7 Å for Sc. The number of atoms that a state is spread over is the inverse of the sum of their shares' squares. Bragg strength is the mean of the three largest |⟨exp(ik·r)⟩|², and crystal-like atoms are counted by Steinhardt's q₆, each for the more ordered of the cations and the anions. A cell that passed 0.35 or 25% was dropped.", "known_errors": "The following tests are of the same methods in amorphous In–Ga–Zn oxides, and not in this film. In one cell of InGaZnO₄, Γ alone gave gaps within 0.05 eV (1.1%) of this mesh's in r²SCAN, TASK, HSE06, PBE0, DD-RSH-CAM and G₀W₀, and finer meshes raised r²SCAN's ε∞ by 0.4%. G₀W₀'s gap there, at Γ, was 21% wider from HSE06 than from r²SCAN. Before any ageing, eight cells of InGaZnO₄ that were three times as large had mean gaps at Γ 11 ± 4% narrower in r²SCAN and 7 ± 2% in HSE06 than eight of 168 atoms (with standard errors). So the gap isn't converged in size, probably since a larger cell holds a deeper tail state. In r²SCAN those cells were 1.3 ± 0.8% denser, and their mean bonds 0.1 to 0.2% longer. For ten cells drawn at random across the films, r²SCAN in VASP (at 600 eV, with its own PAW datasets) gave gaps at Γ 1.2 to 2.7% narrower than our DFT code's, and pressures of 0.8 to 1.1 GPa, which our DFT code's stiffnesses turn into 0.8 to 1.2% more volume. With harder datasets, at 750 eV and Γ alone, one of them had −0.6 GPa.", "lab_check": "Measured amorphous oxides with Sn, Si or Mg were compared with the nearest of our films, or with a mean of two. Films with W, Al, Hf or any other added cation weren't checked, nor were any masses, edges or permittivities. Four densities, of In–Si and In–Sn oxides, were 7.2% off in r²SCAN (root mean square), and their changes by 60% of the measured ones, which misses our bars of 5 and 50%. In–Si's three were 5 to 9% too high and In–Sn's 4% too low, but they were measured in different ways. With no bar set, ours were 16 and 21% denser than an ALD Sn–Zn oxide and SnO₂ from solution. The peaks of nine In–O, Sn–O and Zn–O bond lengths were 0.8% off (root mean square), within our bar of 2%. Against six measured gaps of oxides with Sn or Mg, HSE06's were 17 to 45% too narrow (31% on average), which misses our bar of 15%, r²SCAN's 63% and TASK's 36%, while DD-RSH-CAM's were on average 18% too wide. HISS's and DD-PBE0's were 12 and 15% off, either way (root mean squares). No method gave the changes from film to film better than guessing none, though the papers' ways of reading a gap differ by about as much as their films do. A measured gap is an extrapolated onset, which leaves out the tail states that set these.", "cell": 3, "structure_in_r²SCAN": {"cube's_side_Å": 12.5351, "positions_Å": ["In 0.981 4.542 0.487", "In 7.083 10.466 4.576", "In 2.106 11.218 10.153", "In 5.372 4.599 10.482", "In 5.413 11.970 0.102", "In 9.489 3.705 5.989", "In 10.030 2.273 9.630", "In 10.700 10.533 5.987", "In 4.282 9.335 6.536", "In 0.819 8.264 5.302", "In 1.810 4.806 9.920", "In 6.016 4.470 4.091", "In 2.684 1.678 2.269", "In 2.864 1.671 8.518", "In 1.706 11.477 0.702", "In 8.185 5.310 9.268", "In 2.127 5.112 3.867", "In 11.341 5.684 9.660", "In 6.556 1.479 9.988", "In 0.155 1.277 11.354", "In 9.922 7.364 6.704", "In 6.391 6.526 6.684", "In 4.148 11.608 3.732", "In 5.090 12.451 6.927", "In 0.276 11.471 3.519", "In 3.030 2.136 11.854", "In 9.029 1.328 0.180", "In 6.485 3.209 7.197", "In 4.098 7.394 9.909", "In 10.950 5.714 3.006", "In 1.320 8.158 8.333", "In 7.778 7.190 2.981", "In 12.016 3.046 3.649", "In 2.885 2.358 5.426", "In 1.370 7.879 2.224", "In 8.257 10.504 1.551", "In 5.835 2.528 0.768", "In 8.276 11.375 10.804", "In 4.494 7.430 3.964", "In 7.104 1.209 4.093", "In 3.953 5.557 1.048", "In 3.636 5.351 7.303", "In 1.848 11.426 6.968", "In 8.032 9.857 7.810", "In 11.191 11.620 9.007", "In 4.156 9.235 0.573", "In 12.143 1.034 6.106", "In 0.986 8.022 11.470", "In 8.665 0.446 7.078", "In 10.395 8.602 9.883", "Sc 8.578 3.495 2.483", "Sc 10.793 8.863 3.243", "Sc 7.190 8.255 11.586", "Sc 5.448 10.244 9.566", "Sc 9.868 0.227 3.489", "Sc 10.405 4.199 12.456", "Sc 11.188 10.626 0.034", "Sc 0.035 4.936 6.505", "Sc 7.521 5.477 0.445", "Sc 10.443 7.450 0.355", "O 9.247 2.426 7.669", "O 10.338 10.594 10.582", "O 6.008 12.042 10.476", "O 2.152 0.948 10.320", "O 7.377 5.133 2.562", "O 11.835 7.375 2.032", "O 6.414 6.623 4.495", "O 10.026 9.322 1.392", "O 0.616 10.912 8.610", "O 2.319 7.319 4.098", "O 1.998 9.082 0.647", "O 6.798 3.511 9.322", "O 4.265 7.563 1.816", "O 5.089 9.493 4.526", "O 0.535 6.883 6.781", "O 10.764 12.371 7.061", "O 5.970 10.614 7.490", "O 11.178 8.576 5.431", "O 5.708 4.540 0.388", "O 11.687 1.058 9.486", "O 7.840 5.006 7.211", "O 10.845 2.226 11.888", "O 11.715 3.023 5.868", "O 8.765 11.692 8.737", "O 11.743 8.767 12.018", "O 10.633 10.887 3.865", "O 4.371 8.935 8.566", "O 4.252 1.134 0.866", "O 7.950 11.960 3.080", "O 0.047 5.171 4.274", "O 6.599 2.671 2.741", "O 1.494 1.112 0.565", "O 2.068 9.264 6.703", "O 5.959 12.255 4.933", "O 2.542 6.470 8.756", "O 3.442 11.132 11.941", "O 11.269 5.842 11.761", "O 10.601 5.437 6.443", "O 4.375 7.211 6.187", "O 3.288 3.718 8.913", "O 12.307 11.295 1.530", "O 9.577 5.678 1.208", "O 2.248 11.939 2.769", "O 7.376 3.132 5.212", "O 9.691 7.186 3.781", "O 5.332 5.993 8.667", "O 8.532 1.127 10.597", "O 10.228 9.395 7.871", "O 2.219 8.999 10.129", "O 9.708 6.780 8.842", "O 2.245 4.378 5.969", "O 11.851 0.944 3.925", "O 8.441 3.509 0.392", "O 7.085 10.327 12.386", "O 4.302 1.900 6.951", "O 5.233 4.537 6.151", "O 9.994 3.958 3.861", "O 1.646 2.917 3.655", "O 1.360 6.026 11.563", "O 1.896 5.873 1.822", "O 11.815 4.017 1.628", "O 9.787 4.246 10.205", "O 6.698 1.118 7.779", "O 4.994 2.516 11.079", "O 3.935 1.325 3.929", "O 6.944 0.875 0.274", "O 4.195 5.168 3.303", "O 12.271 7.652 9.596", "O 2.942 3.568 0.934", "O 0.156 4.586 8.582", "O 4.895 10.817 1.838", "O 1.613 1.192 6.790", "O 9.160 8.019 11.437", "O 9.025 1.066 5.073", "O 0.437 9.299 3.526", "O 0.391 11.591 11.471", "O 3.432 11.961 8.489", "O 8.527 10.916 6.023", "O 1.153 3.277 11.304", "O 9.471 1.693 2.204", "O 5.105 8.740 11.263", "O 7.262 7.425 0.893", "O 7.888 9.237 3.188", "O 7.134 6.010 10.961", "O 0.246 11.451 5.619", "O 7.887 8.010 6.767", "O 3.949 5.827 11.339", "O 7.327 9.490 9.786", "O 9.445 11.794 0.219", "O 3.574 11.365 5.784"], "greatest_shear_stress_from_being_held_cubic_GPa": 1.2}, "network_in_r²SCAN": {"percent_of_atoms_by_their_number_of_bonds": {"In": {"5": 42, "6": 56, "7": 2}, "Sc": {"5": 30, "6": 70}, "O": {"3": 26, "4": 74}}, "bonds'_quartiles_Å": {"In–O": [2.121, 2.166, 2.237], "Sc–O": [2.033, 2.124, 2.183]}, "percent_of_linked_polyhedra_that_share": {"a corner": 65, "an edge": 33, "a face": 1}, "radius_of_a_cell's_widest_void_to_the_nuclei_Å": 2.4, "Bragg_strength": 0.2, "percent_of_crystal-like_atoms": 7, "mean_Bader_charges_e": {"In": 1.93, "Sc": 2.09, "O": -1.3}}, "edge_states_in_HSE06": {"highest_filled": {"atoms_that_it_is_spread_over": 4, "percent_on": {"In": 4, "Sc": 2, "O": 95}}, "lowest_empty": {"atoms_that_it_is_spread_over": 127, "percent_on": {"In": 43, "Sc": 2, "O": 55}}}, "warnings_on_these_values": ["permittivities: soft_polar_mode", "DD-PBE0's ε∞: coarse_field_mesh"], "values": {"gap, in eV": {"r²SCAN": 1.25, "TASK": 2.13, "HSE06": 2.21, "HISS": 3.13, "DD-PBE0": 2.87, "DD-RSH-CAM": 3.59}, "valence edge against a reference at the O atoms, in eV": {"r²SCAN": -10.33, "TASK": -10.87, "HSE06": -11.07, "HISS": -12.14, "DD-PBE0": -11.45, "DD-RSH-CAM": -12.23}, "conduction edge against a reference at the O atoms, in eV": {"r²SCAN": -9.08, "TASK": -8.75, "HSE06": -8.86, "HISS": -9.01, "DD-PBE0": -8.58, "DD-RSH-CAM": -8.64}, "electron's effective mass, in m₀": {"r²SCAN": 0.253, "TASK": 0.303, "HSE06": 0.267}, "optical permittivity ε∞": {"r²SCAN": 4.47, "DD-PBE0": 4.05}, "ions' part of the static permittivity": {"r²SCAN": 12.0}, "density, in g/cm³": {"r²SCAN": 6.43}, "mean In–O bond, in Å": {"r²SCAN": 2.186}, "mean Sc–O bond, in Å": {"r²SCAN": 2.124}, "mean number of bonds of In": {"r²SCAN": 5.6}, "mean number of bonds of Sc": {"r²SCAN": 5.7}, "mean number of bonds of O": {"r²SCAN": 3.74}}, "ageing_in_r²SCAN": {"trials": 897, "distinct_lower_forms_found,_summed_over_their_rounds": 11, "lower_forms_taken": 2, "each_cell's_fall_in_energy_eV": [0.8], "like_trials_afterwards_at_random_sites": 24, "falls_of_over_0.04_eV_in_those": []}, "note_on_the_runs": "A run of the ageing, or of its test, holds up to about 50 relaxations, of which only the longest gives the steps and atoms below. A figure in a warning there is one run's.", "run_times": ["anneals by molecular dynamics, and relaxations with a learned potential, and not DFT, 3 runs (150 atoms): 81 to 878 s each on one shared H100.", "r²SCAN relaxation of the atoms and the volume, in our DFT code, 3 runs (150 atoms): 41 to 68 s each on 16 vCPUs (AMD EPYC, Intel Xeon).", "rough r²SCAN relaxations that age the cell, in our DFT code, 300 runs (149 to 151 atoms): 118 to 2,191 s each on 8 vCPUs (AMD EPYC, Intel Xeon).", "r²SCAN relaxations of the ageing's lower forms, in our DFT code, 2 runs (150 atoms): 56 to 72 s each on 16 vCPUs (Intel Xeon).", "permittivities by perturbation theory, in r²SCAN and then DD-PBE0, in our DFT code (150 atoms): 78 s on one H100.", "single points in r²SCAN, TASK, HSE06, HISS, DD-PBE0, DD-RSH-CAM, with the search for lower states, in our DFT code (150 atoms): 160 s on one H100.", "effective masses by perturbation theory, in r²SCAN, TASK and HSE06, in our DFT code (150 atoms): 19 s on one H100.", "r²SCAN relaxations that test the cell's ageing, in our DFT code (149 atoms): 2,185 s on 16 vCPUs (AMD EPYC)."]}